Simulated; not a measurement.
{"formula": "In3GaP4", "space_group": "P-43m", "property": "core-level shift in X-ray photoemission", "of": {"line": "P 2p", "reference": "CoP, in space group 62"}, "method": {"name": "r²SCAN without spin–orbit coupling, with a core electron taken out of one atom in a supercell of 32 atoms, and the valence electrons relaxed (ΔSCF). Our own script subtracts the reference crystal's result", "program": "VASP 6.6.1, with our DFT code and pydefect 0.10.1 for a charged supercell's images", "known_error": "In our tests on 31 lines of mostly covalent crystals with a gap and no oxygen or halogen, it missed the measured shifts by 0.3 eV on average, usually too high, and by about 0.9 in diamond, AlN and ZnS, while in ionic oxides most shifts were about 1 eV too high."}, "notes": ["The hole leaves the supercell charged. The screening part includes a correction of +0.23 eV for its periodic images, with the electrons' permittivity of 9.7 that our DFT code gives in r²SCAN.", "Counted from the valence band's top, as the known error's measurements of such crystals are too, a shift tells as much of that top as of the atom's charge. Counted from the Fermi level, as most spectra are, the line would lie higher by up to that top's real distance from the conduction band. The top is r²SCAN's, whose error differs between kinds of state, so a small shift between two crystals with unlike tops may be the functional's.", "A positive shift is a higher binding energy than the reference's. The initial-state part is from the level's depth in the ground state, and the screening part is positive where the hole is screened less well than in the reference. Satellites, vibrations and surfaces are left out.", "The level's depth is from the crystal's own cell, and the screening part from two runs of the supercell with the same settings, with the hole and without. There the hole's atom is a species of its own, and the others may have softer PAW files.", "The reference was calculated at its measured structure.", "The remaining notes are on the crystal's structure and ground state.", "The gap in r²SCAN is typically 20 to 30% too narrow, by our tests."], "values": {"binding_energy_from_the_valence_band_top_eV": 127.68, "binding_energy_shift_eV": -1.82, "initial_state_part_eV": -2.15, "screening_part_eV": 0.33, "counted_from": "the valence band's top", "reference_counted_from": "the Fermi level"}, "structure": {"cell": {"a": 5.792}, "sites": [["In", "3c", 0, 0.5, 0.5], ["Ga", "1a", 0, 0, 0], ["P", "4e", 0.2388, 0.2388, 0.2388]], "relaxed_in": "r²SCAN", "starting_structure": "a calculated one from the Alexandria database"}, "ground_state": {"method": "r²SCAN", "program": "our DFT code", "energy_above_hull_meV_per_atom": 19, "magnetic_order": "none"}, "run_times": {"this_property": ["Our DFT code, r²SCAN DFPT permittivity and Born charges with their ground state (8 atoms, 5×5×5 k-mesh, 8×8×8 k-mesh for the density and further k-points of its own for the field's response): 47 s on 4 vCPUs (AMD EPYC).", "pydefect, image-charge correction: 2 s on 4 vCPUs (AMD EPYC).", "Its runs, timed or not, include those on its reference."]}}